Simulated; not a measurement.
{"film": "amorphous Ge₂As₃Se₅", "guest": "Ga", "charge": "+1", "method": "Plane-wave PAW DFT in our DFT code, at Γ, in fixed periodic cells with one added atom of the guest. Many starts were proposed by a learned potential, and r²SCAN found every structure here, with a cutoff of 330 eV, coarse grids and a held total spin. Energies are single points at those structures, with a free spin and the program's search for lower electronic states, in r²SCAN, r²SCAN+rVV10 and PBEsol at 570 eV, and in HSE06 and DD-PBE0 at 510 eV. (The cutoffs are smooth, and the program's warnings quote their upper ends, 10% higher.) Another method may prefer another site, spin or path than r²SCAN's. DD-PBE0 is PBE0 with 1/ε∞ of exact exchange, here 0.14. A full shell with a wide gap was tested for a magnetic state only in r²SCAN. There is no spin–orbit coupling, and no thermal or zero-point term. A cell's highest filled and lowest empty Kohn–Sham levels are given where they lie at the guest, shifted for its images, which can put them outside the gap.", "cells": "The film is modelled by 6 periodic cells, with no surface, which were chosen from 10 for a low energy and a wide gap. First a learned NEP potential quenched them from the melt at a median rate of about 0.5 K/ps under 0.3 GPa, and the learned PET-MAD-S 1.6 annealed those. r²SCAN, in an earlier build of our DFT code, then aged each by keeping whichever of over 100 local disturbances lowered it, and r²SCAN+rVV10 relaxed it to zero stress. This record uses 2 of them.", "check_against_measurements": "This film and charge haven't been checked. In the method's main check, which it missed, singly charged ions' barriers in SiO₂ and As₂Se₃ were about a quarter too low. Six looser comparisons were from 56% too low to 31% too high, and four disputed or doubtful measurements were missed by factors of 2 to 9.", "known_errors": "Cells' barriers scatter by a median 21% of their mean. A missed chain leaves a barrier too high, and a missed site too low. Searched twice as hard from another seed, 11 barriers under 2.8 eV moved by a mean of 7% (37% at worst). Higher ones are usually too high: 11 moved by a mean of 12% (39% at worst), mostly downwards. The RPA, at r²SCAN's structures, differed from 113 full shells' barriers by a mean of 4%, and VASP's r²SCAN from 14 barriers by 1%. In cells four times as large, 9 barriers at charge +1 moved by a mean of 1.4%, and 3 other saddles weren't found again. Real films have rarer and deeper traps, and other defects, than a few small cells do.", "film_alone": {"atoms_in_a_cell": {"As": 30, "Ge": 20, "Se": 50}, "density_g_per_cm3": 4.48, "r²SCAN_permittivity_at_Γ_as_a_median_of_three_cells": {"static": 9.21, "optical": 6.99}, "gap_at_Γ_eV": {"r²SCAN": 1.32, "r²SCAN+rVV10": 1.31, "PBEsol": 1.06, "HSE06": 1.78, "DD-PBE0": 1.85}, "flaws_summed_over_these_cells": {"As with 4 bonds": 1, "Ge with 3 bonds": 2, "Ge with 2 bonds": 2, "Se with 3 bonds": 3, "Se with 1 bonds": 2}}, "definitions": "A cell's barrier is the highest top on the lowest chain of hops found that takes the guest from its lowest site to a site at least 10 Å away, and counts from the lowest site. The search, in r²SCAN, pulled the guest from the low sites in many directions, ran elastic bands between some of them, converged the saddles that mattered, and relaxed to both sides of each. The other methods were run only at the first site and r²SCAN's one or two highest tops, so they can miss their own highest. It's that atom's own barrier, with no field and no other defect. The charge is the whole cell's, and the barrier has no correction for its images. The film's strain energy is that of its atoms as they stand, with the guest taken away, over the untouched film. Its lasting change compares the last site with the first, each emptied and relaxed. Two of the film's atoms count as bonded up to 0.33 Å over their covalent radii's sum, unless both are Si, Ge, B or P and they share two or more N, O or C neighbours. A bond is listed as broken or made only if their distance also changes by over 0.5 Å, and a metal's contacts with metals, Si or Ge aren't listed.", "this_charge's_mean_energy_over_the_stablest_at_mid-gap_eV": {"r²SCAN": 0.0, "HSE06": 0.0}, "mean_barrier_eV": {"r²SCAN": 1.63, "r²SCAN+rVV10": 1.61, "PBEsol": 1.34, "HSE06": 1.66, "DD-PBE0": 1.49}, "methods_spread_percent_of_r²SCAN's": 20, "methods_agree_on_the_cells'_order": true, "rates": {"about": "log₁₀ of the rate a second of such a move, from each method's mean barrier, with an assumed prefactor of 10¹³ a second, no field, and the film and the charge unchanged. An error of 0.2 eV is 1.5 powers of ten at 400 °C.", "100 °C": {"r²SCAN": -9.0, "r²SCAN+rVV10": -8.7, "PBEsol": -5.1, "HSE06": -9.4, "DD-PBE0": -7.1, "r²SCAN's_slowest_and_fastest_cells": [-11.5, -6.5]}, "400 °C": {"r²SCAN": 0.8, "r²SCAN+rVV10": 0.9, "PBEsol": 3.0, "HSE06": 0.6, "DD-PBE0": 1.8, "r²SCAN's_slowest_and_fastest_cells": [-0.6, 2.2]}}, "by_cell": {"cell 1": {"search": "141 pulls and 7 bands met 89 sites and 11 converged saddles, in 9,117 force calls, of which the last 3,680 gained little or nothing.", "barrier_eV": {"r²SCAN": 1.45, "r²SCAN+rVV10": 1.44, "PBEsol": 1.13, "HSE06": 1.48, "DD-PBE0": 1.33, "r²SCAN in VASP 6.6.1": 1.43}, "r²SCAN": {"lowest_site": {"film's_bonds_changed": {"broken": {"As–Se": 1}}, "neighbours_Å": "Se 2.43, Se 2.44, As 2.48, Se 2.59", "guest's_Bader_charge_e": 0.88, "cell's_moment_μB": 0, "film's_strain_energy_eV": 2.02, "atoms_within_3.6_Å_of_the_guest_xyz": "Se 0.19 2.39 -0.44; Se 1.80 -1.62 -0.21; As -1.84 -0.53 -1.57; Se 0.06 -0.18 2.58; Ge 0.82 -2.36 1.78; Se -0.09 -0.58 -3.29"}, "highest_top": {"distance_from_the_lowest_site_Å": 7.1, "film's_bonds_changed_since_then": {"made": {"As–Se": 1}}, "neighbours_Å": "Se 2.67, Se 2.71, As 2.79, Se 2.97", "guest's_Bader_charge_e": 0.59, "cell's_moment_μB": 0, "film's_strain_energy_eV": 0.33, "atoms_within_3.6_Å_of_the_guest_xyz": "Se -1.44 2.22 -0.38; Se -0.84 -2.15 1.43; As 1.18 -1.06 2.29; Se 2.69 -0.46 -1.16; Ge 1.17 -0.80 -2.89; Ge 0.67 -3.28 -0.13; Ge 0.31 2.73 -1.95; Se -0.23 -2.61 -2.28"}, "hops": [{"top_eV": 1.44, "neighbours_at_the_top_Å": "Se 2.58, Se 2.66, As 2.79, Se 2.88", "next_site_eV": 0.69, "neighbours_there_Å": "Se 2.76, Se 2.83, Se 2.93, Se 2.96", "guest_moves_Å": 2.8, "film's_largest_move_Å": 1.3}, {"top_eV": 1.44, "neighbours_at_the_top_Å": "Se 2.92, Se 2.92, As 2.95, Se 3.00", "next_site_eV": 0.73, "neighbours_there_Å": "Se 2.37, Se 2.41, Se 2.41, Se 2.49, Ge 2.97", "guest_moves_Å": 6.1, "film's_largest_move_Å": 1.4, "lesser_sites_passed": 2}, {"top_eV": 1.45, "neighbours_at_the_top_Å": "Se 2.67, Se 2.71, As 2.79, Se 2.97", "next_site_eV": 0.97, "neighbours_there_Å": "Se 2.91, As 2.93", "guest_moves_Å": 6.8, "film's_largest_move_Å": 1.4, "lesser_sites_passed": 1}], "film's_bonds_changed_at_the_end": {"made": {"As–Se": 1}}, "lasting_change_in_the_film_eV": 0.0}}, "cell 2": {"search": "162 pulls and 9 bands met 110 sites and 13 converged saddles, in 9,634 force calls, of which the last 3,785 gained little or nothing.", "barrier_eV": {"r²SCAN": 1.81, "r²SCAN+rVV10": 1.79, "PBEsol": 1.55, "HSE06": 1.83, "DD-PBE0": 1.65}, "r²SCAN": {"lowest_site": {"film's_bonds_changed": {"broken": {"As–As": 1, "As–Se": 2, "Ge–Se": 2}, "made": {"As–Se": 2, "As–Ge": 1, "Ge–Se": 1}}, "neighbours_Å": "Se 2.38, As 2.42, Ge 2.42, Se 2.51", "guest's_Bader_charge_e": 0.8, "cell's_moment_μB": 0, "film's_strain_energy_eV": 1.76, "atoms_within_3.6_Å_of_the_guest_xyz": "Se -0.07 2.34 -0.39; As 1.13 -1.18 -1.78; Ge -2.28 -0.09 0.82; Se 1.03 -0.25 2.28; Ge 1.94 -2.34 1.51; Se -1.90 0.06 -2.83; Se 3.07 -1.72 -0.45; Ge 0.20 -3.36 -1.20"}, "highest_top": {"distance_from_the_lowest_site_Å": 9.8, "film's_bonds_changed_since_then": {"broken": {"Ge–Se": 1}, "made": {"As–Ge": 1, "Ge–Se": 1}}, "neighbours_Å": "As 2.76, Se 2.78, As 2.85", "guest's_Bader_charge_e": 0.58, "cell's_moment_μB": 0, "film's_strain_energy_eV": 0.37, "atoms_within_3.6_Å_of_the_guest_xyz": "As -1.60 -0.47 2.20; Se 2.14 -1.68 -0.58; As 0.11 0.64 -2.77; As -1.55 2.77 0.95; Se -1.55 -2.94 -0.11"}, "hops": [{"top_eV": 1.24, "neighbours_at_the_top_Å": "Ge 2.41, Se 2.53, Se 2.60, Se 2.76, Se 2.81", "next_site_eV": 0.18, "neighbours_there_Å": "Se 2.32, Ge 2.39, Se 2.48, Se 2.52, Ge 2.82", "guest_moves_Å": 2.6, "film's_largest_move_Å": 2.2, "lesser_sites_passed": 2}, {"top_eV": 0.52, "neighbours_at_the_top_Å": "Se 2.29, Se 2.36, Ge 2.39, Se 2.81, Ge 2.94", "next_site_eV": 0.07, "neighbours_there_Å": "Se 2.35, Se 2.35, Se 2.47, As 2.59", "guest_moves_Å": 2.4, "film's_largest_move_Å": 0.7}, {"top_eV": 1.77, "neighbours_at_the_top_Å": "As 2.69, Se 2.80, Se 3.00", "next_site_eV": 1.27, "neighbours_there_Å": "Se 2.70, Se 2.79, As 2.79", "guest_moves_Å": 5.6, "film's_largest_move_Å": 1.1, "lesser_sites_passed": 1}, {"top_eV": 1.81, "neighbours_at_the_top_Å": "As 2.76, Se 2.78, As 2.85", "next_site_eV": 1.63, "neighbours_there_Å": "As 2.89, Se 2.89, As 2.90, Se 3.01", "guest_moves_Å": 4.5, "film's_largest_move_Å": 0.2, "lesser_sites_passed": 2}], "film's_bonds_changed_at_the_end": {"broken": {"Ge–Se": 1}, "made": {"As–Ge": 1, "Ge–Se": 1}}, "lasting_change_in_the_film_eV": 0.0}}}, "doubts": ["Some of these results are doubtful; see the notes after them."], "notes_on_the_results": {"doubts": ["At the lowest site in cell 1, the guest binds to or undoes a flaw of the cell's own (Ge with 2 bonds, Se with 1 bonds), which may hold some of the charge, and may be rarer in a real film.", "At the lowest site in cell 2, the guest binds to or undoes a flaw of the cell's own (Ge with 3 bonds, Se with 1 bonds, Se with 3 bonds), which may hold some of the charge, and may be rarer in a real film."]}, "run_times": ["further relaxations at one charge, in r²SCAN at the searches' cutoff, in our DFT code, 2 runs (101 atoms): 155 to 172 s each on one H100.", "a stretch of the search for hops, in r²SCAN at the searches' cutoff, in our DFT code, 2 runs (101 atoms): 1,099 to 1,198 s each on one H100.", "single points in r²SCAN, with the search for lower states, in our DFT code, 6 runs (100 to 101 atoms): 292 to 1,102 s each on 8 vCPUs (AMD EPYC 9755).", "single points in r²SCAN, then r²SCAN+rVV10, then PBEsol, with the search for lower states, in our DFT code, 6 runs (101 atoms): 418 to 505 s each on 8 vCPUs (AMD EPYC 9755).", "single points in HSE06, then DD-PBE0, with the search for lower states, in our DFT code, 6 runs (101 atoms): 45 to 49 s each on one H100.", "relaxations of the film with the guest taken out, in r²SCAN at the searches' cutoff, in our DFT code, 2 runs (100 atoms): 668 to 1,055 s each on 4 vCPUs (AMD EPYC 9755)."]}